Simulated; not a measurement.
{"material": "amorphous SiO₂/largely crystalline HfO₂ with an oxide layer of 50% Ga and 50% In", "family": "dipole layers between amorphous silica and largely crystalline hafnia", "design": {"dopant": "Ga", "codopant": "In", "share": 50}, "added_cations_1e14_per_cm2": {"Ga": 3.63, "In": 3.63}, "method": "Learned potentials made this structure. NEP89 quenched the two films, and PET-MAD relaxed them, and then, with every mass set to 25 u, melted the middle of the stack at 5000 K, held it at 3200 K for 4.5 ps, cooled it to 1400 K in 9 ps and then to 100 K, and relaxed it. r²SCAN at 500 eV (PAW, Γ point, dipole correction) then relaxed it for up to 12 steps, towards 0.12 eV/Å. Atoms tagged 0 stayed where the potentials put them, and those tagged 2 moved as one body. The undoped stacks' and crystalline oxides' values were calculated beforehand in the DFT code, with the same PAW files. A threshold shift is the vacuum step of a blank, which is the same stack with a layer of HfO₂, less this stack's.", "check_against_measurements": "This method missed its check: for six elements, differences between mean shifts were 0.32 V off, where 0.25 was allowed and predicting no change gives 0.44. That supports a large change's direction, and not its size. The other quantities are unchecked. No measured shift was compared for Ga. No measured shift was compared for In.", "limits": "There is no silicon channel, gate metal or fixed charge, and the layer was put at the interface by hand. The potentials have no explicit long-range electrostatics. PET-MAD's energies favour large dipoles more than r²SCAN's do, so it probably exaggerates differences between layers. The slab's free faces can set its gap. The melt's height is fixed by an assumed volume for each oxide, which the added thickness mostly repeats.", "note": "This is one small glass. Its step scatters from glass to glass by 0.6 to 1.2 V, depending on the layer, so only the mean of many is a prediction. A state's shares are as the DFT code divides it among the atoms, and another division would give other shares.", "zero_of_the_shifts": "The blank only adds HfO₂ to HfO₂, which should shift nothing, yet its vacuum step lies 0.26 ± 0.05 V from that of the stack with no layer, for an unknown cause. So the zero of these shifts is unsure by about that much, and those from the blank were mostly more negative than the measured ones. This layer's mean shift is negative from the blank and positive from the stack with no layer, so the calculation doesn't show which way it moves a threshold.", "threshold_shift_of_all_cells_V": {"mean": -0.091, "standard_error": 0.069, "cells": 128, "mean_from_the_stack_with_no_layer": 0.173}, "r2SCAN": {"vacuum_step_hafnia_less_silica_eV": -2.155, "slab_gap_eV": 3.594, "highest_filled_state_shares": {"Si": 0.03, "O": 0.95, "Hf": 0.0, "Ga": 0.01, "In": 0.0}, "lowest_empty_state_shares": {"Si": 0.02, "O": 0.54, "Hf": 0.09, "Ga": 0.08, "In": 0.27}, "threshold_shift_V": 0.782, "largest_force_left_eV_per_angstrom": 0.183, "dopants": {"Ga": {"effective_coordination_number": 3.66, "oxygen_bond_angstrom": 1.839, "share_of_its_oxygens_on_Si": 0.43, "share_of_its_oxygens_on_Hf": 0.5}, "In": {"effective_coordination_number": 4.66, "oxygen_bond_angstrom": 2.114, "share_of_its_oxygens_on_Si": 0.33, "share_of_its_oxygens_on_Hf": 0.78}}, "Si_O_Si_bridges": 42, "oxygens_on_one_Si": 12, "O_O_bonds": 0}, "structure_from_the_learned_potentials": {"cell_angstrom": [10.5, 10.5, 29.0], "elements": "Si Si Si O Si O Si O O O O Si Si Si Si O O Si O Si Si O O Si O Si O O Si O O Si O Si O Si Si O Si Si Si O O O O O O O O Si O O O O Si O O O O O O O O O O O O O O O O O O Hf Hf O O O O O O O O O Hf O O O O O O O O Hf O O O Hf O Hf O O Hf O Hf Hf Hf O O O Hf O O Hf Hf O O Hf O O Hf Hf O O O Hf Hf O O Hf Hf O Hf O O O O Hf Hf O O Hf O O Ga O O O O In O Ga In O O O In O O Ga Ga O In O", "tags": "10111100011101110101110110100110100001000111000001010100100100000101011121111211211122212221211122121122112222222211222211212111121121211212122111111111111111111111", "positions_angstrom": [[5.706, 7.578, 13.112], [4.583, 10.281, 6.326], [4.527, 6.284, 10.693], [0.683, 0.638, 11.016], [9.169, 9.155, 13.877], [8.27, 3.932, 10.295], [7.96, 3.932, 8.711], [3.571, 0.845, 5.568], [2.392, 4.998, 7.83], [7.671, 4.227, 15.751], [5.735, 6.955, 9.823], [8.535, 6.76, 12.219], [2.43, 1.911, 6.085], [2.204, 0.698, 11.519], [4.278, 3.272, 10.484], [3.095, 0.738, 10.145], [4.439, 0.126, 7.928], [1.68, 3.555, 11.69], [9.932, 1.533, 7.584], [8.913, 3.81, 11.775], [9.82, 10.324, 10.999], [0.049, 5.906, 15.406], [4.771, 2.489, 9.106], [2.274, 2.926, 16.455], [3.13, 6.505, 9.931], [3.667, 1.329, 8.73], [4.56, 6.843, 12.202], [2.744, 3.464, 5.656], [8.448, 7.494, 6.882], [2.475, 3.724, 15.116], [2.637, 10.035, 12.531], [3.612, 7.319, 6.613], [2.486, 4.554, 12.637], [7.721, 10.218, 6.144], [0.664, 5.128, 5.964], [2.115, 6.365, 8.661], [6.062, 6.389, 8.351], [8.191, 2.63, 12.601], [2.249, 4.91, 6.205], [8.604, 1.15, 8.438], [9.87, 1.815, 5.98], [2.614, 3.435, 10.329], [10.23, 8.905, 10.343], [8.978, 6.732, 10.665], [9.361, 3.34, 5.643], [0.924, 1.578, 5.515], [7.606, 2.42, 8.253], [9.434, 7.773, 8.16], [8.337, 8.736, 5.842], [9.965, 7.484, 9.638], [4.711, 6.505, 7.491], [5.969, 6.808, 14.547], [7.852, 10.403, 7.757], [9.262, 10.126, 12.542], [9.651, 4.77, 6.386], [9.295, 4.494, 7.959], [0.696, 6.478, 9.4], [6.132, 10.405, 5.799], [3.072, 6.178, 5.556], [8.577, 5.184, 12.658], [4.128, 8.732, 6.026], [7.008, 7.414, 7.576], [8.808, 6.131, 6.052], [6.715, 4.896, 8.341], [2.352, 7.602, 7.622], [10.379, 9.305, 15.062], [8.712, 0.802, 5.401], [5.342, 9.127, 13.271], [2.51, 1.845, 7.712], [8.861, 0.696, 9.992], [7.082, 7.42, 12.27], [0.056, 3.697, 11.597], [8.703, 1.741, 23.526], [5.622, 6.946, 19.206], [5.918, 0.121, 19.356], [3.814, 6.704, 18.289], [9.432, 2.169, 15.668], [8.673, 3.492, 21.571], [4.114, 9.779, 15.67], [9.035, 3.432, 18.153], [1.018, 8.727, 23.599], [5.076, 8.756, 19.974], [2.38, 8.578, 19.259], [9.935, 8.762, 20.001], [4.827, 5.229, 22.056], [8.706, 8.734, 23.535], [8.67, 10.481, 21.579], [0.981, 3.509, 17.258], [5.947, 3.483, 21.759], [3.457, 1.734, 23.538], [8.676, 6.992, 21.57], [8.926, 7.738, 17.34], [0.703, 6.986, 21.77], [0.494, 3.49, 19.253], [0.591, 0.032, 18.331], [9.884, 5.125, 19.97], [3.458, 8.725, 23.526], [7.417, 6.983, 23.152], [10.099, 1.802, 20.021], [10.083, 5.238, 22.057], [6.138, 0.512, 17.377], [2.128, 8.073, 16.368], [7.411, 3.487, 23.152], [3.424, 6.963, 21.578], [9.234, 7.022, 19.255], [9.125, 0.08, 19.323], [10.083, 8.732, 22.069], [3.417, 10.486, 21.581], [3.418, 3.474, 21.572], [3.456, 5.22, 23.532], [10.083, 1.735, 22.064], [1.016, 1.736, 23.594], [1.013, 5.235, 23.59], [7.414, 10.485, 23.16], [2.195, 0.066, 19.508], [6.371, 1.768, 15.34], [0.695, 3.485, 21.773], [2.168, 10.481, 23.169], [6.267, 8.73, 23.583], [0.696, 10.482, 21.786], [3.794, 3.458, 19.372], [7.628, 3.768, 19.495], [6.262, 5.234, 23.581], [4.802, 1.776, 19.993], [8.703, 5.242, 23.523], [4.526, 1.145, 16.244], [0.254, 7.52, 16.357], [8.713, 0.354, 17.285], [2.141, 2.178, 19.499], [2.166, 6.977, 23.163], [3.675, 8.593, 17.384], [3.772, 0.031, 18.226], [4.826, 1.734, 22.062], [7.492, 9.305, 19.119], [6.264, 1.74, 23.585], [7.506, 1.468, 19.552], [7.427, 5.919, 19.193], [4.834, 8.729, 22.059], [7.609, 2.162, 16.849], [5.942, 10.484, 21.775], [6.371, 3.316, 18.097], [2.167, 3.481, 23.16], [5.949, 6.979, 21.761], [4.97, 5.08, 19.949], [3.929, 10.105, 13.778], [2.08, 2.096, 12.412], [0.546, 6.752, 18.288], [5.251, 4.007, 14.02], [4.937, 4.721, 10.612], [0.148, 0.565, 16.279], [2.154, 4.798, 19.506], [3.502, 3.33, 13.62], [9.805, 4.15, 15.815], [4.182, 1.458, 14.203], [4.72, 2.479, 11.843], [2.124, 1.317, 16.187], [6.29, 2.325, 13.279], [9.426, 7.644, 13.266], [3.699, 2.922, 17.33], [6.4, 5.11, 14.85], [2.186, 6.672, 19.24], [7.827, 9.351, 14.735], [7.399, 9.103, 16.739], [5.723, 8.003, 17.412]]}, "structure_after_r2SCAN": {"cell_angstrom": [10.5, 10.5, 29.0], "elements": "Si Si Si O Si O Si O O O O Si Si Si Si O O Si O Si Si O O Si O Si O O Si O O Si O Si O Si Si O Si Si Si O O O O O O O O Si O O O O Si O O O O O O O O O O O O O O O O O O Hf Hf O O O O O O O O O Hf O O O O O O O O Hf O O O Hf O Hf O O Hf O Hf Hf Hf O O O Hf O O Hf Hf O O Hf O O Hf Hf O O O Hf Hf O O Hf Hf O Hf O O O O Hf Hf O O Hf O O Ga O O O O In O Ga In O O O In O O Ga Ga O In O", "tags": "10111100011101110101110110100110100001000111000001010100100100000101011121111211211122212221211122121122112222222211222211212111121121211212122111111111111111111111", "positions_angstrom": [[5.733, 7.397, 13.043], [4.583, 10.281, 6.326], [4.502, 6.357, 10.594], [0.806, 0.59, 10.818], [9.337, 9.162, 13.677], [8.2, 3.966, 10.301], [7.96, 3.932, 8.711], [3.571, 0.845, 5.568], [2.392, 4.998, 7.83], [7.934, 4.518, 15.727], [5.735, 7.06, 9.803], [8.66, 6.616, 12.185], [2.43, 1.911, 6.085], [2.253, 0.714, 11.496], [4.19, 3.382, 10.333], [3.231, 0.747, 10.186], [4.439, 0.126, 7.928], [1.656, 3.507, 11.561], [9.932, 1.533, 7.584], [8.968, 3.717, 11.699], [9.93, 10.314, 10.87], [0.41, 5.912, 15.041], [4.771, 2.489, 9.106], [2.628, 3.031, 16.024], [3.08, 6.665, 9.939], [3.667, 1.329, 8.73], [4.561, 6.582, 12.205], [2.744, 3.464, 5.656], [8.448, 7.494, 6.882], [2.918, 3.958, 14.799], [2.658, 10.06, 12.532], [3.612, 7.319, 6.613], [2.309, 4.744, 12.356], [7.721, 10.218, 6.144], [0.664, 5.128, 5.964], [2.115, 6.365, 8.661], [6.062, 6.389, 8.351], [8.236, 2.538, 12.499], [2.249, 4.91, 6.205], [8.604, 1.15, 8.438], [9.87, 1.815, 5.98], [2.547, 3.432, 10.179], [10.288, 8.854, 10.291], [8.975, 6.688, 10.612], [9.361, 3.34, 5.643], [0.924, 1.578, 5.515], [7.606, 2.42, 8.253], [9.434, 7.773, 8.16], [8.337, 8.736, 5.842], [9.982, 7.438, 9.608], [4.711, 6.505, 7.491], [5.855, 6.874, 14.595], [7.852, 10.403, 7.757], [9.415, 10.162, 12.407], [9.651, 4.77, 6.386], [9.295, 4.494, 7.959], [0.683, 6.404, 9.37], [6.132, 10.405, 5.799], [3.072, 6.178, 5.556], [8.882, 5.07, 12.668], [4.128, 8.732, 6.026], [7.008, 7.414, 7.576], [8.808, 6.131, 6.052], [6.715, 4.896, 8.341], [2.352, 7.602, 7.622], [10.596, 9.333, 14.789], [8.712, 0.802, 5.401], [5.452, 8.946, 12.842], [2.51, 1.845, 7.712], [8.905, 0.695, 9.964], [7.116, 6.975, 12.335], [0.052, 3.535, 11.385], [9.111, 1.792, 23.149], [5.996, 6.999, 18.881], [6.288, 0.128, 18.985], [4.22, 6.685, 17.922], [9.633, 2.266, 15.396], [9.08, 3.543, 21.194], [4.423, 9.742, 15.37], [9.322, 3.51, 17.87], [1.426, 8.778, 23.222], [5.425, 8.808, 19.622], [2.76, 8.594, 18.826], [10.38, 8.818, 19.622], [5.235, 5.28, 21.678], [9.114, 8.785, 23.158], [9.078, 10.532, 21.202], [1.31, 3.529, 16.859], [6.355, 3.534, 21.382], [3.865, 1.785, 23.161], [9.083, 7.042, 21.193], [9.317, 7.767, 17.006], [1.11, 7.037, 21.393], [0.922, 3.526, 18.869], [0.988, 0.102, 17.894], [10.313, 5.18, 19.606], [3.866, 8.776, 23.149], [7.824, 7.034, 22.775], [10.52, 1.824, 19.641], [10.491, 5.289, 21.68], [6.484, 0.485, 17.018], [2.51, 7.984, 15.975], [7.819, 3.538, 22.775], [3.831, 7.014, 21.201], [9.657, 7.08, 18.891], [9.536, 0.118, 18.938], [10.491, 8.784, 21.692], [3.825, 10.537, 21.204], [3.826, 3.525, 21.195], [3.864, 5.272, 23.155], [10.491, 1.786, 21.687], [1.424, 1.786, 23.217], [1.421, 5.286, 23.213], [7.822, 10.536, 22.783], [2.565, 0.111, 19.113], [6.558, 2.159, 15.278], [1.103, 3.536, 21.396], [2.575, 10.532, 22.792], [6.675, 8.782, 23.206], [1.104, 10.533, 21.409], [4.289, 3.477, 18.935], [7.96, 3.949, 19.222], [6.67, 5.285, 23.204], [5.195, 1.772, 19.632], [9.111, 5.293, 23.145], [4.854, 1.154, 15.899], [0.622, 7.54, 15.961], [9.078, 0.373, 16.932], [2.57, 2.211, 19.103], [2.574, 7.028, 22.785], [4.03, 8.579, 17.008], [4.114, 0.063, 17.835], [5.234, 1.786, 21.684], [7.891, 9.318, 18.817], [6.672, 1.791, 23.208], [7.898, 1.486, 19.052], [7.827, 6.012, 18.865], [5.242, 8.78, 21.682], [7.909, 2.19, 16.718], [6.35, 10.535, 21.398], [6.573, 3.409, 17.978], [2.575, 3.532, 22.783], [6.356, 7.03, 21.384], [5.388, 5.134, 19.615], [4.171, 9.991, 13.503], [2.067, 2.115, 12.331], [0.932, 6.764, 17.897], [5.567, 4.26, 13.763], [4.836, 4.827, 10.239], [0.465, 0.685, 15.864], [2.586, 4.803, 19.073], [3.8, 4.146, 13.219], [9.995, 4.249, 15.503], [4.778, 1.206, 13.855], [4.605, 2.907, 11.841], [2.442, 1.444, 15.659], [6.329, 2.381, 13.125], [9.522, 7.631, 13.12], [4.028, 2.938, 16.931], [6.596, 5.252, 14.844], [2.574, 6.67, 18.8], [7.979, 9.382, 14.487], [7.76, 9.115, 16.482], [6.099, 8.045, 17.138]]}, "run_times": ["melt and quench of 2 cells with the learned potential PET-MAD, 64 runs (164 atoms): 2,065 to 4,685 s each on 4 vCPUs (AMD EPYC, Intel Xeon).", "r²SCAN relaxation, 128 runs (164 atoms): 97 to 764 s each on 16 vCPUs (AMD EPYC, Intel Xeon).", "HSE06 single point, 4 runs (164 atoms): 404 to 773 s each on 16 vCPUs (AMD EPYC, Intel Xeon)."]}